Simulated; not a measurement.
{"formula": "YPdAs", "space_group": "P6_3mc", "property": "relaxed structure and formation energy", "method": {"name": "r²SCAN", "program": "dft", "known_error": "On compounds other than oxides and halides in our tests, it missed measured formation enthalpies by 0.06 eV per atom and volumes by 1.6% on average. Its competing phases and elements may have used any of our builds. Put on one zero, their energies agreed within 0.13 meV per atom in nine of ten, but about one magnetic run in fifty ended in another state."}, "notes": ["A learned potential took the relaxation's first steps, and DFT finished it. No distortion of lower symmetry was looked for, except any that an order of spins or orbitals brings, so the crystal may be unstable against one.", "The hull is built from a list of measured and predicted phases of these elements, in the same method. Most of those were relaxed by a learned potential and then loosely by DFT, which in a few left the potential's cell as it was.", "In our tests the cohesive energies of 22 transition metals missed by 0.4 eV per atom on average, and a compound carries its elements' errors in proportion.", "The states at the Fermi level are averaged over about 0.1 eV.", "The formation energy is relative to hcp Y (ferromagnetic in r²SCAN, unlike the real metal; the moments lower that metal by about 40 meV per Y atom), fcc Pd (ferromagnetic in r²SCAN, unlike the real metal; the moments lower that metal by about 10 meV per Pd atom) and black As (not its usual form)."], "structure": {"cell": {"a": 4.308, "c": 7.436}, "sites": [["Y", "2a", 0, 0, 0], ["Pd", "2b", "1/3", "2/3", 0.2267], ["As", "2b", "1/3", "2/3", 0.7737]], "relaxed_in": "r²SCAN", "before_relaxation": {"source": "a calculated one from the Open Quantum Materials Database", "space_group": "P6_3mc", "cell": {"a": 4.341, "c": 7.337}, "sites": [["Y", "2a", 0, 0, 0], ["Pd", "2b", "1/3", "2/3", 0.2201], ["As", "2b", "1/3", "2/3", 0.7795]]}}, "values": {"formation_energy_eV_per_atom": -1.291, "energy_above_hull_meV_per_atom": 17, "cohesive_energy_eV_per_atom": 4.99, "band_gap_eV": 0.0, "states_at_fermi_level_per_eV_per_atom": 0.12, "unenhanced_sommerfeld_coefficient_mJ_per_K2_per_mol_of_atoms": 0.28, "density_g_per_cm3": 7.51, "volume_Å3_per_atom": 19.92, "magnetic_order": "none", "dimensions_of_bonding": 3, "is_polar": true, "nearest_neighbours_Å": {"Pd–As": 2.51, "Y–As": 3.0}, "neighbours": {"Y": "6 As (3 at 3.00 and 3 at 3.21 Å) and 6 Pd (3 at 3.00 and 3 at 3.21 Å) [YAs₆ octahedron, angles 84 to 92°]", "Pd": "4 As (3 at 2.51 and 1 at 3.37 Å) and 6 Y (3 at 3.00 and 3 at 3.21 Å)", "As": "4 Pd (3 at 2.51 and 1 at 3.37 Å) and 6 Y (3 at 3.00 and 3 at 3.21 Å)"}, "shortest_distances_of_other_pairs_Å": {"Y–Y": 3.72}, "lowest_mixture_of_other_formulas": [{"formula": "YAs", "space_group": "Fm-3m", "share_of_atoms": 0.444, "formation_energy_eV_per_atom": -1.816, "structure_is_from": "the Materials Project"}, {"formula": "Y3Pd7As4", "space_group": "C2/m", "share_of_atoms": 0.311, "formation_energy_eV_per_atom": -0.984, "structure_is_from": "Alexandria"}, {"formula": "Y2Pd8As", "space_group": "P4/mmm", "share_of_atoms": 0.244, "formation_energy_eV_per_atom": -0.795, "structure_is_by_analogy": true}], "energy_above_that_mixture_meV_per_atom": 17}, "notes_on_the_results": {"notes": ["Through its 6 As, Y shares faces with 2 Y and 3 Pd, edges with 6 Y and 3 Pd, and corners with 12 Y (Y–As–Y 132°) and 9 Pd. Through its 4 As, Pd shares faces with 3 Y, edges with 3 Y, and corners with 9 Y and 12 Pd (Pd–As–Pd 98 to 118°).", "Another structure of this formula, one built by analogy with a form of TbPdAs, in space group Pnma, lies 17 meV per atom below the crystal. That structure has a formation energy of −1.308 eV per atom and 19.2 Å³ per atom, and is listed with 12 atoms in its primitive cell. On its own mesh of k-points, that structure's gap is zero in r²SCAN.", "The relaxed crystal is itself among the listed phases, one built by analogy with a form of SmPdAs.", "No lower state came from starting with parallel spins.", "It has no gap, as the valence and conduction bands overlap, by at least 0.46 eV."]}, "run_times": {"relaxation_and_ground_state": ["The learned potential PET-MAD, first guess at the structure, which DFT may not use (6 atoms): 10 s on 4 vCPUs (Intel Xeon).", "r²SCAN single point, 5 runs (6 atoms): from 6 s (320 k-points, light settings) to 15 s (1,008 k-points) on 4 vCPUs (Intel Xeon), summing to 52 s.", "r²SCAN relaxation (6 atoms, 405 k-points, 6 steps): 18 s on 4 vCPUs (Intel Xeon).", "r²SCAN single point with band energies, 2 runs (6 atoms, 486 k-points): 11 s (bands at 19 k-points) and 24 s (bands at 155 k-points) on 4 vCPUs (Intel Xeon).", "r²SCAN single point with band energies (6 atoms, 486 k-points, bands at 489 k-points): 11 s on 16 vCPUs (AMD EPYC).", "Together these used 11 vCPU-minutes."]}}